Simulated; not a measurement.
{"formula": "Sr2GeS4", "space_group": "P2_1/m", "property": "dielectric response", "method": {"name": "r²SCAN perturbation theory for the field, and r²SCAN+rVV10 finite displacements for the vibrations, at 0 K", "program": "dft", "known_error": "In our tests against measurements, in r²SCAN, electronic permittivities of main-group and closed-shell compounds were typically 4% too high (65 crystals)."}, "notes": ["The indices and the reflectance, at normal incidence, hold well below the gap and above the vibrations, and the polarisability is by Clausius and Mossotti's relation. A single permittivity is a mean over directions, and the single index and the reflectance follow from the mean electronic permittivity. The principal indices are listed lowest first, and the birefringence is their spread.", "Tensors have x along a and y in the plane of a and b, and a Born tensor is that of the atom at its site's listed position, with a row for each direction of the field. An element's sites are numbered in the structure's order.", "The listed frequencies are harmonic, at Γ and transverse, with each degenerate set given once, and a negative one is imaginary. Stability away from Γ wasn't calculated.", "The remaining notes are on the crystal's structure and ground state.", "The gap in r²SCAN+rVV10 is typically 20 to 30% too narrow, by our tests."], "values": {"static_permittivity": null, "electronic_permittivity": 4.64, "ionic_permittivity": null, "refractive_index": 2.15, "principal_refractive_indices": [2.145, 2.156, 2.161], "birefringence": 0.016, "reflectance_below_the_gap": 0.134, "electronic_polarisability_Å3_per_formula_unit": 22.7, "static_permittivity_tensor": null, "electronic_permittivity_tensor": [[4.61, 0, -0.02], [0, 4.67, 0], [-0.02, 0, 4.64]], "born_charges_e": [{"site": "Sr1", "mean": 2.36, "tensor": [[2.67, 0, -0.27], [0, 2.34, 0], [-0.02, 0, 2.08]]}, {"site": "Sr2", "mean": 2.73, "tensor": [[2.5, 0, 0.15], [0, 2.49, 0], [-0.09, 0, 3.2]]}, {"site": "Ge", "mean": 2.54, "tensor": [[2.59, 0, -0.06], [0, 2.35, 0], [-0.06, 0, 2.68]]}, {"site": "S1", "mean": -2.06, "tensor": [[-2.59, 0, 0.66], [0, -1.53, 0], [0.74, 0, -2.04]]}, {"site": "S2", "mean": -1.96, "tensor": [[-1.74, 0, -0.42], [0, -1.53, 0], [-0.54, 0, -2.63]]}, {"site": "S3", "mean": -1.8, "tensor": [[-1.72, -0.01, -0.03], [0.13, -2.05, 0.08], [-0.02, -0.01, -1.64]]}], "infrared_active_frequencies_cm-1": [-43, 48, 92, 95, 134, 139, 143, 144, 163, 173, 191, 202, 235, 265, 381, 392, 394, 419], "permittivity_that_each_adds": null, "other_optical_frequencies_cm-1": [32, 75, 79, 84, 89, 98, 106, 115, 129, 148, 150, 165, 191, 201, 207, 250, 260, 379, 395, 396, 414], "highest_polar_longitudinal_frequency_cm-1": 438}, "structure": {"cell": {"a": 6.69, "b": 6.666, "c": 8.205, "beta": 108.2}, "sites": [["Sr", "2e", 0.2214, 0.25, 0.0534], ["Sr", "2e", 0.267, 0.25, 0.5676], ["Ge", "2e", 0.7745, 0.25, 0.2003], ["S", "2e", 0.5814, 0.25, 0.375], ["S", "2e", 0.5991, 0.25, 0.9236], ["S", "4f", 0.0048, 0.0048, 0.7396]], "relaxed_in": "r²SCAN+rVV10", "starting_structure": "a calculated one from the Materials Project"}, "ground_state": {"method": "r²SCAN+rVV10", "program": "dft", "energy_above_hull_meV_per_atom": 0, "magnetic_order": "none"}, "notes_on_the_results": {"notes": ["The static permittivity is too unsure to count as a result. A vibration at Γ is imaginary, at 43i cm⁻¹, so in r²SCAN+rVV10 the crystal would distort, unless zero-point motion or heat holds it. The ions' response holds only at a minimum. Moving the atoms along the vibration at 43i cm⁻¹ would lower the space group to P2_1. From the electrons and the real vibrations alone, the static permittivity would be 6.75 along b, and from 9.39 to 10.2 in the plane of a and c, with a mean of 8.77.", "The lowest optical vibration's kinetic energy is 66% S and 30% Sr, and the highest one's 72% S and 28% Ge.", "By site, the lowest vibration's kinetic energy is 37% S2, 19% S1, 17% Sr2 and 13% Sr1.", "The structure's symmetry forbids piezoelectricity."]}, "run_times": {"this_property": ["r²SCAN+rVV10 finite-difference Γ-point phonons with their ground state (14 atoms, 48 k-points): 8.3 min on 16 vCPUs (AMD EPYC).", "r²SCAN DFPT permittivity and Born charges with their ground state (14 atoms, 48 k-points, 64-point k-mesh for the field's response in a reduced basis): 97 s on 16 vCPUs (AMD EPYC).", "Together these used 2.7 vCPU-hours."]}}